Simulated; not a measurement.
{"formula": "Mn3Ge", "space_group": "Pm-3m", "property": "pair of antisites", "of": {"defect": "Ge and Mn on each other's sites", "charge": 0}, "method": {"name": "r²SCAN supercell, relaxed in a fixed cell", "program": "dft", "known_error": "It wasn't checked against measurement; in seven tests a larger cell changed it by up to 0.34 eV, and may change it by more where the two atoms aren't neighbours or leave their sites."}, "notes": ["Two nearby atoms of unlike elements, from among Ge and Mn, were exchanged in an antiferromagnetic supercell of 64 atoms that repeats every 10.7 Å, and all atoms were relaxed in the fixed cell.", "The remaining notes are on the crystal's structure and ground state.", "A real form can lie above another if it is made at high pressure or temperature. DFT can also misrank two forms, as r²SCAN puts rutile above anatase, and hcp Co above bcc.", "A non-collinear magnetic order, of which none was calculated, may be lower.", "r²SCAN can give a metal moments that are too large, or that the real one lacks, and can choose the wrong order.", "r²SCAN's large moments on Mn made several metals' volumes over 5% too large in our tests."], "caution": "The crystal's structure or ground state is in some doubt; see the notes after the results.", "structure": {"cell": {"a": 3.809}, "sites": [["Mn", "3c", 0, 0.5, 0.5], ["Ge", "1a", 0, 0, 0]], "relaxed_in": "r²SCAN", "starting_structure": "a calculated one from the Materials Project"}, "values": {"energy_to_exchange_two_nearby_atoms_eV": 1.11}, "ground_state": {"method": "r²SCAN", "program": "dft", "energy_above_hull_meV_per_atom": 21, "magnetic_order": "antiferromagnetic"}, "notes_on_the_results": {"notes": ["The cheapest pair is Ge–Mn (2.72 Å), whose exchange takes 1.11 eV.", "The mean distance to the atoms that were nearest to each site goes from 2.69 to 2.68 Å with Mn on Ge's site (11 Mn and 1 Ge, which end at 2.60 to 2.75 Å) and from 2.69 to 2.70 Å with Ge on Mn's site (9 Mn and 3 Ge, which end at 2.60 to 2.92 Å).", "The exchanged atoms' moments: Mn +3.4 μB, against +3.5 on its own site. Each is counted in a sphere whose size follows the atom's shortest bond, so part of a change can come from that. It has a net moment of 0.14 μB.", "A learned potential (PET-OMat) gave DFT its first guesses, and found no other low minimum by pushing the atoms around this pair, leaving aside any in which it goes back. Also relaxed: Ge–Mn (2.63 Å), 0.04 eV higher; Ge–Mn (2.74 Å), 0.08 eV higher.", "The remaining notes are on the crystal's structure and ground state.", "Another structure of this formula, one from our own calculations in space group I4/mmm, lies 15 meV per atom below the crystal.", "In its magnetic order, a distortion strains the crystal by up to 1.4% and shifts atoms by up to 0.07 Å, which is averaged out in the structure that is given."]}, "run_times": {"this_property": ["The learned potential PET-OMat, relaxations of a supercell with an antisite pair (64 atoms, 3 defect positions): 21 s on 16 vCPUs (Intel Xeon).", "r²SCAN relaxation in a fixed cell, 4 runs (64 atoms, 16 k-points, spin-polarised, 6 steps): 2.0 to 3.5 min each on 16 vCPUs (AMD EPYC), summing to 10 min.", "r²SCAN single point, 4 runs (spin-polarised): from 18 s (8 atoms, 1,536 k-points) to 1.7 min (64 atoms, 16 k-points) on 16 vCPUs (AMD EPYC), summing to 4.3 min.", "r²SCAN single point (8 atoms, 128 k-points, spin-polarised): 8 s on 4 vCPUs (AMD EPYC).", "r²SCAN single point, 3 runs (64 atoms, 192 k-points, spin-polarised): 5.2 to 5.6 min each on 32 vCPUs (AMD EPYC), summing to 16 min.", "Together these used 13 vCPU-hours.", "Its runs, timed or not, include those on the perfect crystal."]}}